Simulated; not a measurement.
{"title": "Be in place of In, by its depth in InN(0001)-2×2 with In adatoms", "sort": "surface segregation", "process": "epitaxy on InN from the vapour, or its doping, pretreatment or contamination", "equation": "Be (deep) + In (shallow) → Be (shallow) + In (deep)", "surface": "InN(0001)-2×2 with In adatoms: the face that ends in In, with one adatom over a second-layer atom (the T4 site) and one rest atom in each 2×2 unit. It is clean.", "series": [{"series": "surface segregation, as the crystal changes (dopant: Be; its sublattice: cation sites; face: (0001)-2×2 with metal adatoms; cover: none)", "what_changes": "the crystal", "here": "InN"}, {"series": "surface segregation, as the dopant changes (its sublattice: cation sites; crystal: InN; face: (0001)-2×2 with metal adatoms; cover: none)", "what_changes": "the dopant", "here": "Be"}, {"series": "surface segregation, as the face changes (dopant: Be; its sublattice: cation sites; crystal: InN; cover: none)", "what_changes": "the face", "here": "(0001)-2×2 with metal adatoms"}], "method": {"slab": "The slab has 10 atomic layers, and was built at the bulk's r²SCAN+rVV10 lattice constants. Its lowest two layers are held, as is the underside's ending of H on three dangling bonds in four and BF₃ on the fourth. The top's reconstruction and cover were chosen, and weren't tested against others. The dopant was relaxed from the lattice's sites. No other form, such as an interstitial, was searched for. For this record DFT relaxed all but the 45 held atoms of the slab's 144 (BeIn₆₂B₃N₆₀H₉F₉), in a periodic cell of 12.25 by 12.25 Å at 120° (1.30 nm²) that is 30 Å high.", "dft": "Plane-wave PAW DFT in our DFT code, with a cutoff of 570 eV (around which the plane waves fade out), a 2×2 mesh of k-points shifted from Γ by 0.5 and 0.5 of a step, Gaussian smearing of 0.02 eV and a dipole correction. Structures were converged on r²SCAN+rVV10's own forces, to 0.03 eV/Å unless a doubt says otherwise, by our optimiser, in which a learned potential only chooses the next point. Each energy is then a single point with a search for lower electronic states, magnetic ones included. The values in HSE06-D3(BJ), rev-vdW-DF2 and RPBE are such single points on r²SCAN+rVV10's structures, and not those methods' own minima or saddles. RPBE has no dispersion term, so can put a state that dispersion binds, as it does a large adsorbed molecule, far too high.", "search": "Each slab was relaxed by DFT from the built lattice, with no search for rebuilt forms, so a lower form may exist.", "warnings": "The optimiser's points go through the program's interface for dynamics, which can warn of a trajectory's energy whenever the search jumps to an unrelated structure. A real change of electronic state at a given structure shows against its single point, and is then listed as a doubt."}, "known_errors": ["This sort of step missed our check against measurements. Against 6 measured segregation enthalpies on Si(001) and Ge(001), r²SCAN+rVV10 was off by 0.29 eV on average (53% of their mean size), and too low in 4. On the same structures the error was 0.30 eV (53%) in HSE06-D3(BJ), 0.26 eV (47%) in rev-vdW-DF2, 0.28 eV (51%) in RPBE. Of 9 differences over 0.3 eV between those cases, r²SCAN+rVV10 had the right sign in 8, and was off by 0.39 eV (72%) on average. The references are all one laboratory's, from growth that may not have reached equilibrium, and no compound was checked.", "On our structures, mostly of non-metals, VASP's single points repeated 133 of r²SCAN+rVV10's barriers to 0.008 eV on average (1% of their mean size), and 159 reaction energies to 0.012 eV (1%). A finer k-mesh moved such values by under 0.01 eV on average (under 1%), and by 0.17 eV at most.", "Segregation energies can depend more on the k-mesh than that average, where the dopant gives a carrier. A dopant can also give its carrier to the surface's own states, and its energy then needn't have levelled off by the deep reference's layer.", "Energies are electronic ones, extrapolated to no smearing, with no zero-point, thermal or entropy terms and no spin–orbit coupling. They hold for this slab and coverage, and the slab's size wasn't varied for this case."], "doubts": ["This thin slab has an unscreened field from the crystal's polarisation, which a thick film lacks. It shifts a charged dopant's energy with depth, so these values aren't a thick film's.", "Some of these results are doubtful; see the notes after them."], "values": [{"quantity": "segregation energy to an adatom's place", "definition": "The neutral slab's energy with the Be atom there, less that with it in the fifth atomic layer, so it's negative where the shallower site is favoured. There is one Be atom to 130 Å² of the face, so neither state is the dilute bulk's. Where a layer has several such sites, the lowest counts.", "eV": {"r²SCAN+rVV10": 0.95, "HSE06-D3(BJ)": 0.89, "rev-vdW-DF2": 1.24, "RPBE": 1.3}, "agreement": "The slab's 3 methods with dispersion agree on the sign, and span 0.35 eV, or 37% of r²SCAN+rVV10's value. RPBE, without dispersion, has the same sign as r²SCAN+rVV10."}, {"quantity": "segregation energy to the top atomic layer (a site that bears an adatom)", "definition": "As for the value before, at this site.", "eV": {"r²SCAN+rVV10": -1.05, "HSE06-D3(BJ)": -1.11, "rev-vdW-DF2": -1.09, "RPBE": -1.25}, "agreement": "The slab's 3 methods with dispersion agree on the sign, and span 0.06 eV, or 6% of r²SCAN+rVV10's value. RPBE, without dispersion, has the same sign as r²SCAN+rVV10."}, {"quantity": "segregation energy to the top atomic layer (a threefold site)", "definition": "As for the value before, at this site.", "eV": {"r²SCAN+rVV10": -1.0, "HSE06-D3(BJ)": -0.96, "rev-vdW-DF2": -1.07, "RPBE": -1.21}, "agreement": "The slab's 3 methods with dispersion agree on the sign, and span 0.11 eV, or 11% of r²SCAN+rVV10's value. RPBE, without dispersion, has the same sign as r²SCAN+rVV10."}, {"quantity": "segregation energy to the third atomic layer", "definition": "As for the value before, at this site.", "eV": {"r²SCAN+rVV10": -0.2, "HSE06-D3(BJ)": -0.18, "rev-vdW-DF2": -0.23, "RPBE": -0.27}, "agreement": "The slab's 3 methods with dispersion agree on the sign, and span 0.05 eV, or 25% of r²SCAN+rVV10's value. RPBE, without dispersion, has the same sign as r²SCAN+rVV10."}], "notes": ["In HSE06-D3(BJ) the total moment of 5 of the states doesn't fit the number of electrons, since levels are partly filled over the k-points. A state with a gap may lie lower in that method.", "rev-vdW-DF2's values are less sure, since the program warned of the state “Be in the top atomic layer (a threefold site)”, the state “Be in the third atomic layer” and the state “Be in the fifth atomic layer” (unconfirmed state).", "RPBE's values are less sure, since the program warned of the state “Be in the top atomic layer (a threefold site)”, the state “Be in the third atomic layer” and the state “Be in the fifth atomic layer” (unconfirmed state)."], "states": {"about": "All of these are r²SCAN+rVV10's, unless a key names another method. An atom's number is its place in the cell, and a bonded neighbour is any atom within about 1.3 times the sum of the covalent radii, which at a saddle can be a mere contact. Atoms' moments are Hirshfeld's. A slab's gap and edges are those of the whole thin slab at its k-points, surface states and underside included, so they aren't the material's own. Those points omit Γ, so they can overstate even the slab's gap, and serve only to compare states. The dipole is the whole cell's, and is positive where its positive end is on top.", "each": [{"state": "Be in an adatom's place", "formula": "BeIn₆₂B₃N₆₀H₉F₉", "forms_relaxed_by_dft": 1, "bonded_neighbours_Å": {"Be143": "N16 1.54, In4 2.37, In6 2.37, In1 2.37"}, "bader_charges_e": {"Be143": 1.25}, "moments_muB": {"cell": 2.0, "N16": 0.37, "In1": 0.31, "In6": 0.3, "In4": 0.3}, "gap_eV": {"r²SCAN+rVV10": 0.0, "HSE06-D3(BJ)": 0.0}, "dipole_e_Å": 1.61, "positions_Å": "In1 3.98 -0.19 20.31; In4 7.37 1.77 20.32; In6 3.97 3.73 20.31; N16 5.11 1.77 19.48; Be143 5.11 1.77 21.02"}, {"state": "Be in the top atomic layer (a site that bears an adatom)", "formula": "BeIn₆₂B₃N₆₀H₉F₉", "forms_relaxed_by_dft": 1, "bonded_neighbours_Å": {"Be6": "N17 1.72, N20 1.72, N16 1.73"}, "bader_charges_e": {"Be6": 1.72}, "moments_muB": {"cell": 2.0, "In143": 0.64, "In4": 0.32, "In1": 0.31, "N16": 0.21}, "gap_eV": {"r²SCAN+rVV10": 0.0, "HSE06-D3(BJ)": 0.0}, "dipole_e_Å": 1.7, "positions_Å": "Be6 4.07 3.56 19.52; N16 4.93 2.07 19.43; N17 2.35 3.56 19.42; N20 4.94 5.05 19.42"}, {"state": "Be in the top atomic layer (a threefold site)", "formula": "BeIn₆₂B₃N₆₀H₉F₉", "forms_relaxed_by_dft": 1, "bonded_neighbours_Å": {"Be3": "N15 1.72, N17 1.73, N13 1.74"}, "bader_charges_e": {"Be3": 1.73}, "moments_muB": {"cell": 0.0, "In142": 0.31, "In143": -0.3, "In6": -0.21, "In11": 0.21}, "gap_eV": {"r²SCAN+rVV10": 0.0, "HSE06-D3(BJ)": 0.0}, "dipole_e_Å": 1.74, "positions_Å": "Be3 1.01 1.78 19.57; N13 1.88 0.27 19.42; N15 -0.71 1.79 19.42; N17 1.87 3.27 19.42"}, {"state": "Be in the third atomic layer", "formula": "BeIn₆₂B₃N₆₀H₉F₉", "forms_relaxed_by_dft": 2, "bonded_neighbours_Å": {"Be29": "N42 1.83, N43 1.83, N39 1.89, N17 1.92"}, "bader_charges_e": {"Be29": 1.74}, "moments_muB": {"cell": 0.0, "In143": -0.32, "In144": 0.31, "In7": 0.22, "In6": -0.21}, "gap_eV": {"r²SCAN+rVV10": 0.0, "HSE06-D3(BJ)": 0.0}, "dipole_e_Å": 1.79, "positions_Å": "N17 2.07 3.60 19.09; Be29 2.06 3.58 17.17; N39 1.14 1.98 16.71; N42 3.81 3.54 16.65; N43 1.16 5.07 16.64"}, {"state": "Be in the fifth atomic layer", "formula": "BeIn₆₂B₃N₆₀H₉F₉", "forms_relaxed_by_dft": 2, "bonded_neighbours_Å": {"Be54": "N42 1.83, N64 1.87, N65 1.87, N68 1.88"}, "bader_charges_e": {"Be54": 1.74}, "moments_muB": {"cell": 2.0, "In143": 0.33, "In142": 0.31, "In11": 0.25, "In4": 0.23}, "gap_eV": {"r²SCAN+rVV10": 0.0, "HSE06-D3(BJ)": 0.0}, "dipole_e_Å": 1.94, "positions_Å": "N42 4.08 3.53 16.20; Be54 4.08 3.53 14.37; N64 4.97 2.00 13.77; N65 2.31 3.53 13.78; N68 4.98 5.07 13.78"}]}, "notes_on_the_results": {"doubts": ["As DFT relaxed the state “Be in an adatom's place”, N16–Be143 formed.", "The slab is bonded otherwise in the state “Be in an adatom's place” than in “Be in the fifth atomic layer” (N16–Be143 formed), so the energy between them includes that rebuilding.", "In the deep reference the dopant's carrier lies mostly on atoms of the surface. So that is no neutral dopant in the bulk, and each value depends on the reference's depth, through the two charges' attraction."]}, "run_times": ["r²SCAN+rVV10 relaxation in our DFT code, with the learned potential PET-MAD choosing the steps, 7 runs (144 atoms): 1,088 to 3,007 s each on 32 vCPUs (AMD EPYC, Intel Xeon).", "r²SCAN+rVV10 single point in our DFT code, with a search for lower electronic states, 7 runs (144 atoms): 455 to 1,860 s each on 32 vCPUs (AMD EPYC, Intel Xeon).", "rev-vdW-DF2 single point in our DFT code, with a search for lower electronic states, 5 runs (144 atoms): 458 to 1,070 s each on 32 vCPUs (AMD EPYC, Intel Xeon).", "RPBE single point in our DFT code, with a search for lower electronic states, 5 runs (144 atoms): 220 to 593 s each on 32 vCPUs (AMD EPYC).", "HSE06-D3(BJ) single point in our DFT code, with a search for lower electronic states, 5 runs (144 atoms): 735 to 2,844 s each on 32 vCPUs (AMD EPYC, Intel Xeon)."]}